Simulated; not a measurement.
{"material": "amorphous SiO₂/largely crystalline HfO₂ with an oxide layer of 75% In and 25% V", "family": "dipole layers between amorphous silica and largely crystalline hafnia", "design": {"dopant": "In", "codopant": "V", "share": 25}, "added_cations_1e14_per_cm2": {"In": 5.44, "V": 1.81}, "method": "Learned potentials made this structure. NEP89 quenched the two films, and PET-MAD relaxed them, and then, with every mass set to 25 u, melted the middle of the stack at 5000 K, held it at 3200 K for 4.5 ps, cooled it to 1400 K in 9 ps and then to 100 K, and relaxed it. r²SCAN at 500 eV (PAW, Γ point, dipole correction) then relaxed it for up to 12 steps, towards 0.12 eV/Å. Atoms tagged 0 stayed where the potentials put them, and those tagged 2 moved as one body. The undoped stacks' and crystalline oxides' values were calculated beforehand in the DFT code, with the same PAW files. A threshold shift is the vacuum step of a blank, which is the same stack with a layer of HfO₂, less this stack's.", "check_against_measurements": "This method missed its check: for six elements, differences between mean shifts were 0.32 V off, where 0.25 was allowed and predicting no change gives 0.44. That supports a large change's direction, and not its size. The other quantities are unchecked. No measured shift was compared for In. No measured shift was compared for V.", "limits": "There is no silicon channel, gate metal or fixed charge, and the layer was put at the interface by hand. The potentials have no explicit long-range electrostatics. PET-MAD's energies favour large dipoles more than r²SCAN's do, so it probably exaggerates differences between layers. The slab's free faces can set its gap. The melt's height is fixed by an assumed volume for each oxide, which the added thickness mostly repeats.", "note": "This is one small glass. Its step scatters from glass to glass by 0.6 to 1.2 V, depending on the layer, so only the mean of many is a prediction. A state's shares are as the DFT code divides it among the atoms, and another division would give other shares.", "zero_of_the_shifts": "The blank only adds HfO₂ to HfO₂, which should shift nothing, yet its vacuum step lies 0.26 ± 0.05 V from that of the stack with no layer, for an unknown cause. So the zero of these shifts is unsure by about that much, and those from the blank were mostly more negative than the measured ones. This layer's mean shift is negative from the blank and positive from the stack with no layer, so the calculation doesn't show which way it moves a threshold.", "threshold_shift_of_all_cells_V": {"mean": -0.093, "standard_error": 0.066, "cells": 123, "mean_from_the_stack_with_no_layer": 0.174}, "r2SCAN": {"vacuum_step_hafnia_less_silica_eV": -1.081, "slab_gap_eV": 2.623, "highest_filled_state_shares": {"O": 0.95, "Si": 0.0, "Hf": 0.04, "In": 0.01, "V": 0.0}, "lowest_empty_state_shares": {"O": 0.28, "Si": 0.01, "Hf": 0.02, "In": 0.01, "V": 0.68}, "threshold_shift_V": -0.527, "largest_force_left_eV_per_angstrom": 0.066, "dopants": {"In": {"effective_coordination_number": 4.88, "oxygen_bond_angstrom": 2.112, "share_of_its_oxygens_on_Si": 0.27, "share_of_its_oxygens_on_Hf": 0.69}, "V": {"effective_coordination_number": 3.84, "oxygen_bond_angstrom": 1.713, "share_of_its_oxygens_on_Si": 0.25, "share_of_its_oxygens_on_Hf": 0.38}}, "Si_O_Si_bridges": 42, "oxygens_on_one_Si": 12, "O_O_bonds": 0}, "structure_from_the_learned_potentials": {"cell_angstrom": [10.5, 10.5, 29.0], "elements": "O O O Si O Si O Si O O O Si Si O Si O Si O O Si O O O Si Si O O O Si Si O Si O Si O Si O Si O Si O O Si O Si O O O O Si O O O O O O O O O O Si O Si O Si O O O O O Si O Hf Hf O Hf O O O O O O Hf O Hf Hf O Hf O Hf O O O O O Hf Hf Hf O O Hf O Hf O O O O Hf Hf O O O Hf O O O Hf O O Hf O O O Hf O O O O O O Hf O Hf O O O Hf O O Hf O O Hf O O In In O O O In In O O O V In O O O O O O V In O", "tags": "1110100110100011111010010000001110010101011001001011010100111100100011102221121221221211112211121112121211212121221211222122212121112122121212211111111111111111111111", "positions_angstrom": [[2.294, 5.484, 9.65], [2.92, 1.098, 11.752], [4.311, 0.254, 9.619], [3.048, 6.274, 8.398], [6.137, 6.272, 9.983], [3.704, 4.766, 5.933], [3.866, 1.414, 7.443], [4.078, 0.082, 11.207], [2.721, 6.763, 12.236], [5.513, 8.206, 5.318], [8.172, 6.009, 11.892], [8.765, 9.824, 6.251], [5.03, 0.634, 8.26], [2.208, 0.648, 5.494], [2.246, 8.227, 11.532], [5.623, 0.159, 11.72], [5.726, 7.468, 8.962], [10.017, 9.735, 9.649], [8.626, 1.534, 9.73], [8.962, 6.721, 6.442], [2.814, 7.42, 14.753], [8.94, 5.704, 7.722], [10.147, 10.12, 5.406], [3.43, 6.357, 13.675], [7.987, 1.631, 8.237], [7.657, 6.452, 5.471], [0.04, 3.918, 8.879], [5.44, 9.821, 7.368], [5.764, 9.775, 5.761], [8.961, 4.293, 8.518], [3.628, 9.08, 11.608], [6.67, 9.469, 11.286], [1.046, 8.774, 12.447], [3.611, 1.467, 5.843], [2.461, 5.691, 5.33], [7.116, 5.285, 10.796], [8.666, 0.412, 7.44], [0.35, 9.205, 16.722], [1.766, 6.825, 7.576], [1.054, 9.72, 9.134], [6.324, 6.992, 7.515], [8.036, 4.421, 9.812], [1.546, 1.522, 10.933], [6.371, 1.542, 8.31], [6.106, 6.777, 5.91], [0.046, 1.089, 11.496], [8.414, 3.063, 7.588], [5.112, 5.533, 5.507], [1.771, 8.463, 9.949], [1.471, 6.856, 5.968], [6.298, 8.78, 9.812], [1.675, 0.662, 9.564], [4.819, 0.511, 5.166], [5.039, 6.341, 13.648], [8.879, 8.308, 6.847], [6.258, 4.39, 11.792], [3.632, 4.993, 7.553], [3.628, 3.132, 5.52], [3.032, 4.918, 14.396], [0.177, 5.303, 11.19], [9.353, 0.37, 10.602], [8.16, 10.093, 11.385], [1.202, 9.896, 5.913], [1.726, 8.403, 5.433], [9.637, 5.395, 12.427], [1.096, 9.805, 7.517], [4.09, 7.516, 8.596], [7.354, 10.024, 5.434], [1.036, 9.249, 18.171], [1.65, 3.122, 10.738], [1.06, 4.482, 10.069], [10.402, 6.494, 5.7], [4.104, 9.455, 23.4], [9.36, 9.45, 23.412], [5.25, 0.702, 23.834], [3.06, 9.462, 19.417], [3.903, 0.776, 19.967], [0.324, 2.45, 22.015], [9.178, 8.129, 19.742], [5.576, 5.954, 22.015], [5.246, 4.205, 23.829], [1.516, 0.532, 20.19], [4.1, 5.952, 23.399], [8.106, 2.45, 21.829], [6.452, 2.842, 15.95], [1.441, 0.702, 22.297], [1.828, 4.218, 20.076], [9.64, 3.27, 14.876], [9.124, 0.82, 19.334], [5.643, 4.562, 18.71], [0.327, 9.452, 22.017], [8.102, 5.954, 21.828], [9.342, 4.028, 19.517], [5.175, 4.565, 16.624], [9.256, 3.932, 13.033], [1.436, 7.701, 22.293], [8.71, 6.172, 16.238], [5.28, 0.988, 18.499], [4.289, 5.67, 19.404], [2.81, 0.707, 23.773], [2.624, 2.332, 19.699], [0.003, 7.697, 23.827], [2.386, 6.232, 19.333], [5.246, 7.703, 23.83], [7.381, 6.881, 14.794], [6.838, 7.4, 20.21], [8.064, 0.703, 23.79], [7.21, 9.194, 19.519], [4.101, 2.452, 23.402], [10.079, 4.674, 16.31], [2.849, 5.949, 21.81], [10.101, 6.251, 13.728], [1.438, 4.2, 22.295], [2.855, 9.463, 21.812], [3.352, 0.101, 17.478], [5.581, 9.455, 22.02], [8.137, 2.457, 19.707], [7.76, 4.518, 15.359], [2.807, 4.204, 23.768], [9.358, 2.448, 23.412], [0.321, 5.949, 22.012], [3.188, 7.764, 18.107], [8.061, 7.703, 23.785], [6.692, 4.203, 22.311], [0.003, 4.199, 23.829], [5.19, 9.437, 18.943], [2.854, 2.45, 21.811], [7.757, 9.523, 14.483], [2.807, 7.704, 23.762], [6.856, 4.215, 20.238], [8.752, 6.177, 19.756], [7.781, 5.913, 17.957], [9.356, 5.948, 23.411], [0.249, 6.132, 18.84], [8.06, 4.202, 23.785], [8.11, 9.46, 21.829], [6.527, 5.022, 13.646], [0.008, 0.699, 23.832], [1.84, 7.915, 20.259], [6.696, 0.704, 22.314], [2.476, 4.953, 17.244], [5.58, 2.452, 22.021], [6.691, 7.703, 22.312], [6.669, 0.792, 20.05], [4.381, 2.92, 18.784], [3.572, 8.726, 16.329], [7.956, 0.065, 16.287], [7.652, 9.116, 17.651], [1.367, 2.319, 18.104], [3.375, 2.674, 15.998], [0.452, 4.163, 18.181], [0.802, 7.861, 14.22], [1.607, 9.494, 15.652], [8.22, 1.976, 15.421], [6.906, 2.779, 18.062], [6.608, 8.366, 14.212], [10.363, 9.784, 19.789], [5.953, 0.953, 16.51], [6.506, 8.337, 12.451], [5.667, 3.404, 14.253], [10.005, 0.046, 16.537], [5.276, 8.808, 15.147], [0.73, 2.255, 15.02], [3.481, 4.31, 16.028], [1.76, 1.185, 16.391], [10.148, 7.828, 16.109]]}, "structure_after_r2SCAN": {"cell_angstrom": [10.5, 10.5, 29.0], "elements": "O O O Si O Si O Si O O O Si Si O Si O Si O O Si O O O Si Si O O O Si Si O Si O Si O Si O Si O Si O O Si O Si O O O O Si O O O O O O O O O O Si O Si O Si O O O O O Si O Hf Hf O Hf O O O O O O Hf O Hf Hf O Hf O Hf O O O O O Hf Hf Hf O O Hf O Hf O O O O Hf Hf O O O Hf O O O Hf O O Hf O O O Hf O O O O O O Hf O Hf O O O Hf O O Hf O O Hf O O In In O O O In In O O O V In O O O O O O V In O", "tags": "1110100110100011111010010000001110010101011001001011010100111100100011102221121221221211112211121112121211212121221211222122212121112122121212211111111111111111111111", "positions_angstrom": [[2.285, 5.476, 9.636], [2.885, 1.141, 11.729], [4.285, 0.247, 9.609], [3.048, 6.274, 8.398], [6.096, 6.281, 9.946], [3.704, 4.766, 5.933], [3.866, 1.414, 7.443], [4.03, 0.104, 11.198], [2.52, 6.804, 12.092], [5.513, 8.206, 5.318], [8.066, 5.992, 11.826], [8.765, 9.824, 6.251], [5.03, 0.634, 8.26], [2.208, 0.648, 5.494], [2.127, 8.296, 11.459], [5.579, 0.15, 11.714], [5.715, 7.485, 8.94], [9.983, 9.757, 9.641], [8.595, 1.536, 9.739], [8.962, 6.721, 6.442], [2.558, 7.424, 14.617], [8.94, 5.704, 7.722], [10.147, 10.12, 5.406], [3.18, 6.379, 13.531], [7.987, 1.631, 8.237], [7.657, 6.452, 5.471], [0.04, 3.918, 8.879], [5.44, 9.821, 7.368], [5.764, 9.775, 5.761], [8.961, 4.293, 8.518], [3.517, 9.127, 11.62], [6.622, 9.469, 11.242], [0.888, 8.844, 12.315], [3.611, 1.467, 5.843], [2.461, 5.691, 5.33], [7.048, 5.262, 10.73], [8.666, 0.412, 7.44], [0.049, 9.209, 16.549], [1.766, 6.825, 7.576], [1.015, 9.784, 9.118], [6.324, 6.992, 7.515], [7.998, 4.401, 9.781], [1.49, 1.567, 10.948], [6.371, 1.542, 8.31], [6.106, 6.777, 5.91], [0.001, 1.093, 11.506], [8.414, 3.063, 7.588], [5.112, 5.533, 5.507], [1.75, 8.519, 9.869], [1.471, 6.856, 5.968], [6.292, 8.81, 9.753], [1.607, 0.738, 9.554], [4.819, 0.511, 5.166], [4.783, 6.384, 13.496], [8.879, 8.308, 6.847], [6.143, 4.357, 11.673], [3.632, 4.993, 7.553], [3.628, 3.132, 5.52], [2.748, 4.929, 14.18], [0.104, 5.401, 11.102], [9.316, 0.37, 10.612], [8.117, 10.075, 11.38], [1.202, 9.896, 5.913], [1.726, 8.403, 5.433], [9.536, 5.39, 12.323], [1.096, 9.805, 7.517], [4.09, 7.516, 8.596], [7.354, 10.024, 5.434], [0.757, 9.282, 17.988], [1.573, 3.174, 10.805], [1.028, 4.518, 10.069], [10.402, 6.494, 5.7], [3.755, 9.48, 23.168], [9.012, 9.475, 23.18], [4.901, 0.727, 23.602], [2.704, 9.48, 19.209], [3.559, 0.79, 19.741], [-0.025, 2.475, 21.784], [8.85, 8.148, 19.525], [5.227, 5.979, 21.783], [4.898, 4.229, 23.598], [1.163, 0.561, 19.964], [3.751, 5.976, 23.168], [7.757, 2.475, 21.598], [6.181, 2.83, 15.732], [1.092, 0.727, 22.066], [1.484, 4.236, 19.839], [9.393, 3.182, 14.653], [8.748, 0.839, 19.097], [5.3, 4.597, 18.478], [-0.022, 9.476, 21.785], [7.753, 5.978, 21.597], [9.012, 4.041, 19.337], [4.871, 4.613, 16.396], [9.243, 3.879, 12.817], [1.087, 7.725, 22.062], [8.507, 6.12, 16.042], [4.938, 1.008, 18.278], [3.934, 5.674, 19.17], [2.461, 0.731, 23.541], [2.302, 2.35, 19.48], [-0.346, 7.721, 23.596], [2.038, 6.259, 19.072], [4.897, 7.727, 23.599], [7.107, 6.841, 14.686], [6.504, 7.408, 19.962], [7.716, 0.727, 23.559], [6.862, 9.208, 19.297], [3.752, 2.476, 23.17], [9.799, 4.558, 16.11], [2.5, 5.973, 21.579], [9.927, 6.243, 13.651], [1.089, 4.225, 22.063], [2.506, 9.488, 21.581], [3.058, 0.123, 17.247], [5.232, 9.48, 21.789], [7.787, 2.488, 19.482], [7.519, 4.466, 15.095], [2.458, 4.228, 23.537], [9.009, 2.472, 23.18], [-0.028, 5.974, 21.78], [2.87, 7.78, 17.892], [7.712, 7.727, 23.554], [6.343, 4.227, 22.08], [-0.346, 4.224, 23.598], [4.855, 9.461, 18.711], [2.505, 2.474, 21.58], [7.555, 9.457, 14.34], [2.458, 7.729, 23.531], [6.506, 4.242, 20.005], [8.42, 6.197, 19.532], [7.502, 5.899, 17.715], [9.007, 5.973, 23.179], [-0.102, 6.139, 18.569], [7.711, 4.226, 23.554], [7.761, 9.484, 21.598], [6.225, 5.026, 13.516], [-0.341, 0.724, 23.601], [1.504, 7.92, 20.032], [6.347, 0.728, 22.083], [2.154, 4.968, 17.003], [5.232, 2.477, 21.79], [6.342, 7.728, 22.08], [6.319, 0.83, 19.829], [4.055, 2.934, 18.56], [3.319, 8.755, 16.14], [7.646, 0.065, 16.114], [7.322, 9.098, 17.446], [1.064, 2.307, 17.877], [3.064, 2.692, 15.779], [0.125, 4.134, 17.999], [0.553, 7.921, 14.064], [1.298, 9.49, 15.472], [7.913, 1.93, 15.17], [6.58, 2.82, 17.822], [6.378, 8.328, 14.081], [10.01, 9.818, 19.554], [5.643, 0.958, 16.296], [6.37, 8.273, 12.32], [5.31, 3.437, 14.09], [9.685, 0.037, 16.394], [5.024, 8.828, 14.954], [0.459, 2.135, 14.754], [3.186, 4.325, 15.813], [1.498, 1.176, 16.175], [9.866, 7.818, 15.959]]}, "run_times": ["melt and quench of 2 cells with the learned potential PET-MAD, 64 runs (166 atoms): 2,128 to 5,548 s each on 4 vCPUs (AMD EPYC, Intel Xeon).", "r²SCAN relaxation, 127 runs (166 atoms): 118 to 1,987 s each on 16 vCPUs (AMD EPYC, Intel Xeon).", "HSE06 single point, 4 runs (166 atoms): 522 to 996 s each on 16 vCPUs (AMD EPYC, Intel Xeon)."]}